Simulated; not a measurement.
{"formula": "InGa3O6", "space_group": "Cm", "property": "point defect", "of": {"defect": "In on Ga's site", "site": ["Ga", "2a", 0.7876, 0, 0.2452]}, "method": {"name": "HSE06 supercell at one k-point, with the atoms held where r²SCAN left them after a search in PBEsol, and corrected for its size", "program": "VASP 6.6.1, with our DFT code for the band gap and the permittivities, and pydefect 0.10.1 for the correction", "known_error": "This sort of defect wasn't checked systematically, but donors' levels deeper than 0.1 eV were 0.3 eV from measured ones on average, and anion vacancies' 0.5 eV."}, "notes": ["An electron that might trap itself beside it wasn't sought.", "The remaining notes are on the crystal's structure and ground state.", "The gap of an oxide of Zn, Cd, In or tetravalent Sn in r²SCAN is often half the real one."], "caution": "Some of these results are doubtful; see the notes after them.", "structure": {"cell": {"a": 11.506, "b": 3.174, "c": 6.763, "beta": 109.02}, "sites": [["In", "2a", 0, 0, 0], ["Ga", "2a", 0.2506, 0, 0.656], ["Ga", "2a", 0.4943, 0, 0.5226], ["Ga", "2a", 0.7876, 0, 0.2452], ["O", "2a", 0.3602, 0, 0.9164], ["O", "2a", 0.3065, 0, 0.4133], ["O", "2a", 0.6669, 0, 0.5822], ["O", "2a", 0.6329, 0, 0.074], ["O", "2a", 0.9572, 0, 0.291], ["O", "2a", 0.9924, 0, 0.6826]], "relaxed_in": "r²SCAN", "starting_structure": "a calculated one from the Alexandria database"}, "values": {"stable_charges": null, "transition_levels": null}, "ground_state": {"method": "r²SCAN", "program": "our DFT code", "energy_above_hull_meV_per_atom": 96, "magnetic_order": "none"}, "notes_on_the_results": {"notes": ["The perfect crystal gains by a distortion that a defect or a carrier set off in another calculation, so it is probably unstable at 0 K, and these numbers are for the undistorted form.", "Charges from +2 to −2 were calculated, in a supercell of 90 atoms whose images lie 9.5 Å apart. There, at one mean-value k-point, away from Γ, VASP relaxed 19 defect structures with PBEsol, and then, with r²SCAN, the best at each charge that the defect held. A relaxation stops, often at its first step in the second functional, once it is predicted to gain under 4 meV more in the first or 8 meV in the second, and that gain is counted. One that runs out of steps may have up to 50 meV left. The size correction (after Kumagai and Oba) uses a static permittivity of 10.1 to 19.0 by axis. Of three sites it is on the one that is lowest at a charge of 0, by 0.02 and 0.05 eV in PBEsol. Its other charges were started only there, and on another site its levels may differ.", "VASP then ran HSE06 on two of the defect's structures and on the perfect cell, with the atoms held. Those are the states that were stable in r²SCAN or might become so, and the hybrid hasn't tested any other charge. The valence-band top is the perfect cell's highest level, moved by r²SCAN's step from its k-point to the true top, and the gap of 3.3 eV is HSE06's by our DFT code.", "Its levels in HSE06 aren't settled, since the study in r²SCAN, with self-interaction taken out, traps a hole on it, and the hybrid binds it less than that study does, and by under 0.6 eV if at all, on a structure from that study.", "Counting from the valence-band top, the study from r²SCAN's energies, in the same gap, has (+1/0) at 0.94 eV. That study's energy at a charge of +1 isn't plain r²SCAN's, whose self-interaction tends to spread a carrier. The trapped hole's energy is taken from its orbital, as calculated in the same structure without that carrier. Not all of that study's levels are settled.", "These further numbers aren't settled. By HSE06's own states, at +1 and 0, (+1/0) lies 0.52 eV above the valence-band top.", "The remaining notes are on the crystal's structure and ground state.", "The crystal's relaxation moved far from the starting structure."]}, "run_times": {"this_property": ["Our DFT code, r²SCAN single point (10 atoms, 96 k-points): 8 s on 4 vCPUs (AMD EPYC).", "Our DFT code, HSE06 single point with band energies (10 atoms, 96 k-points, bands at 3 k-points): 15 min on 16 vCPUs (AMD EPYC).", "Our DFT code, r²SCAN single point with band energies (10 atoms, 225 k-points, bands at 4 k-points): 11 s on 4 vCPUs (AMD EPYC).", "Our DFT code, r²SCAN DFPT Γ-point phonons, permittivity and Born charges with their ground state (10 atoms, 135 k-points, further k-points of its own for the field's response): 41 s on 16 vCPUs (AMD EPYC).", "pydefect, finite-size charge corrections, 21 runs: 2 to 5 s each on 4 vCPUs, summing to 57 s.", "Its runs, timed or not, include those on the perfect crystal, and the semilocal search for the defect's structures."]}}